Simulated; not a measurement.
{"material": "amorphous SiO₂/largely crystalline HfO₂ with an oxide layer of 75% Pb and 25% Ta", "family": "dipole layers between amorphous silica and largely crystalline hafnia", "design": {"dopant": "Pb", "codopant": "Ta", "share": 25}, "added_cations_1e14_per_cm2": {"Pb": 5.44, "Ta": 1.81}, "method": "Learned potentials made this structure. NEP89 quenched the two films, and PET-MAD relaxed them, and then, with every mass set to 25 u, melted the middle of the stack at 5000 K, held it at 3200 K for 4.5 ps, cooled it to 1400 K in 9 ps and then to 100 K, and relaxed it. r²SCAN at 500 eV (PAW, Γ point, dipole correction) then relaxed it for up to 12 steps, towards 0.12 eV/Å. Atoms tagged 0 stayed where the potentials put them, and those tagged 2 moved as one body. The undoped stacks' and crystalline oxides' values were calculated beforehand in the DFT code, with the same PAW files. A threshold shift is the vacuum step of a blank, which is the same stack with a layer of HfO₂, less this stack's.", "check_against_measurements": "This method missed its check: for six elements, differences between mean shifts were 0.32 V off, where 0.25 was allowed and predicting no change gives 0.44. That supports a large change's direction, and not its size. The other quantities are unchecked. No measured shift was compared for Pb.", "limits": "There is no silicon channel, gate metal or fixed charge, and the layer was put at the interface by hand. The potentials have no explicit long-range electrostatics. PET-MAD's energies favour large dipoles more than r²SCAN's do, so it probably exaggerates differences between layers. The slab's free faces can set its gap. The melt's height is fixed by an assumed volume for each oxide, which the added thickness mostly repeats.", "note": "This is one small glass. Its step scatters from glass to glass by 0.6 to 1.2 V, depending on the layer, so only the mean of many is a prediction. A state's shares are as the DFT code divides it among the atoms, and another division would give other shares.", "zero_of_the_shifts": "The blank only adds HfO₂ to HfO₂, which should shift nothing, yet its vacuum step lies 0.26 ± 0.05 V from that of the stack with no layer, for an unknown cause. So the zero of these shifts is unsure by about that much, and those from the blank were mostly more negative than the measured ones.", "threshold_shift_of_all_cells_V": {"mean": -0.718, "standard_error": 0.073, "cells": 128, "mean_from_the_stack_with_no_layer": -0.453}, "r2SCAN": {"vacuum_step_hafnia_less_silica_eV": -0.367, "slab_gap_eV": 3.09, "highest_filled_state_shares": {"O": 0.95, "Si": 0.0, "Hf": 0.05, "Pb": 0.0, "Ta": 0.0}, "lowest_empty_state_shares": {"O": 0.38, "Si": 0.01, "Hf": 0.02, "Pb": 0.56, "Ta": 0.02}, "threshold_shift_V": -0.38, "largest_force_left_eV_per_angstrom": 0.069, "dopants": {"Pb": {"effective_coordination_number": 3.75, "oxygen_bond_angstrom": 2.368, "share_of_its_oxygens_on_Si": 0.19, "share_of_its_oxygens_on_Hf": 0.67}, "Ta": {"effective_coordination_number": 4.8, "oxygen_bond_angstrom": 1.926, "share_of_its_oxygens_on_Si": 0.0, "share_of_its_oxygens_on_Hf": 0.7}}, "Si_O_Si_bridges": 48, "oxygens_on_one_Si": 1, "O_O_bonds": 0}, "structure_from_the_learned_potentials": {"cell_angstrom": [10.5, 10.5, 30.0], "elements": "O Si Si O Si Si O O O O O O O O Si Si O Si O O Si O Si O O O O O O O O O Si Si Si Si O Si O O O O O O O O O Si Si Si O O Si O Si Si Si O O Si O Si O O O O O O O O Si O O O O Hf O Hf Hf O O Hf O O Hf O O O O O O O O O Hf O O O O Hf Hf O Hf Hf Hf O O Hf O Hf O O Hf Hf Hf O Hf O Hf Hf O Hf O O O O O O O O O O O O Hf O O Hf O O Hf Hf O O O Pb O O O Ta O Pb Pb O Pb Pb Ta O O O Pb O O", "tags": "0011110101001001111010101000011110000011100111111000010001011110000010012121122121112112222211121212122112222122222112121111111221211112222112121111111111111111111", "positions_angstrom": [[3.792, 8.636, 7.887], [7.759, 6.128, 6.154], [9.716, 1.27, 9.705], [5.57, 9.383, 12.492], [10.484, 8.772, 9.169], [2.143, 9.415, 11.237], [2.529, 9.743, 5.958], [4.181, 5.235, 10.103], [0.84, 8.974, 7.761], [9.621, 7.384, 9.213], [9.82, 1.981, 8.289], [0.315, 0.647, 6.269], [1.066, 8.606, 10.373], [5.934, 2.507, 5.863], [5.158, 8.145, 8.628], [5.943, 0.437, 12.047], [8.181, 3.43, 12.413], [3.19, 1.128, 9.305], [4.66, 1.416, 12.358], [5.305, 6.587, 8.246], [0.872, 1.302, 12.176], [7.894, 6.068, 7.765], [4.984, 5.157, 11.502], [7.062, 10.428, 5.817], [6.365, 3.015, 9.99], [6.581, 5.103, 5.705], [7.075, 1.338, 8.015], [5.059, 8.904, 5.58], [7.426, 7.683, 5.745], [5.138, 8.272, 10.213], [3.141, 8.383, 11.991], [6.228, 0.45, 10.454], [7.747, 3.626, 10.718], [0.003, 4.905, 6.292], [1.467, 10.311, 7.042], [2.9, 5.617, 6.087], [6.392, 8.9, 7.885], [5.436, 4.038, 6.171], [4.149, 3.998, 12.303], [4.966, 6.632, 12.288], [8.577, 2.118, 10.46], [0.161, 3.307, 6.139], [8.515, 2.015, 5.966], [6.587, 4.906, 11.464], [1.41, 10.28, 12.4], [0.585, 1.473, 10.588], [3.172, 2.42, 10.323], [8.466, 2.009, 13.253], [6.099, 1.57, 9.269], [7.073, 1.446, 6.397], [10.377, 5.223, 7.891], [4.625, 1.343, 8.595], [3.629, 8.592, 6.251], [8.668, 4.799, 9.93], [6.535, 8.962, 6.246], [9.963, 1.967, 6.669], [4.356, 5.309, 8.51], [2.1, 2.276, 12.662], [9.2, 5.596, 5.571], [3.54, 2.529, 11.911], [3.09, 10.344, 10.305], [4.733, 8.177, 11.764], [9.592, 10.129, 9.483], [1.372, 5.433, 5.619], [4.016, 4.548, 5.5], [2.956, 5.472, 7.712], [5.168, 4.098, 7.786], [2.117, 0.875, 8.116], [8.402, 2.32, 14.812], [3.246, 7.139, 5.679], [9.157, 5.873, 8.744], [7.269, 0.924, 12.867], [4.19, 7.493, 24.5], [7.705, 9.283, 20.875], [0.692, 10.307, 24.456], [5.934, 10.099, 20.129], [2.36, 8.683, 18.78], [0.692, 3.687, 22.966], [4.192, 8.939, 22.978], [0.9, 2.767, 17.211], [5.944, 5.102, 22.484], [2.455, 5.239, 20.332], [7.734, 0.433, 18.808], [6.168, 8.567, 18.746], [4.191, 3.686, 22.968], [9.42, 3.662, 18.815], [4.194, 0.336, 18.954], [5.943, 10.352, 22.494], [0.691, 5.052, 24.44], [7.689, 10.306, 24.455], [7.694, 5.054, 24.441], [2.442, 5.101, 22.485], [6.588, 5.835, 17.646], [9.567, 6.191, 18.469], [2.541, 10.101, 20.215], [7.689, 2.249, 24.496], [0.704, 6.401, 20.511], [7.689, 7.493, 24.499], [9.99, 1.492, 12.964], [5.94, 6.349, 24.071], [7.757, 7.384, 18.411], [4.189, 2.247, 24.499], [0.692, 8.94, 22.981], [0.662, 2.401, 19.323], [7.655, 2.415, 19.302], [2.442, 2.572, 22.683], [9.442, 7.826, 22.689], [7.691, 8.94, 22.979], [9.44, 10.352, 22.499], [5.898, 5.225, 20.414], [5.94, 7.826, 22.688], [2.44, 10.353, 22.496], [9.44, 6.347, 24.071], [9.44, 1.105, 24.08], [2.441, 6.348, 24.071], [0.653, 9.176, 20.733], [9.435, 5.159, 20.281], [0.691, 2.249, 24.495], [9.372, 10.171, 20.138], [5.94, 1.101, 24.077], [9.395, 8.699, 18.65], [0.659, 7.607, 18.882], [2.01, 5.998, 18.305], [9.448, 1.656, 20.242], [0.65, 3.89, 20.821], [0.624, 0.418, 18.713], [7.259, 2.792, 17.283], [9.44, 2.574, 22.685], [4.195, 10.305, 24.452], [9.634, 10.325, 15.861], [4.192, 5.052, 24.441], [4.239, 6.28, 19.918], [2.469, 3.693, 19.017], [5.951, 1.642, 20.204], [2.472, 4.396, 17.094], [9.442, 5.101, 22.483], [5.939, 2.573, 22.684], [7.69, 3.688, 22.966], [2.442, 7.827, 22.688], [4.161, 3.88, 20.897], [4.188, 2.354, 19.313], [2.441, 1.103, 24.078], [2.393, 1.603, 20.206], [0.691, 7.493, 24.5], [4.232, 9.197, 20.897], [7.363, 0.813, 16.207], [4.189, 2.932, 17.256], [1.238, 5.005, 15.635], [4.142, 5.348, 16.518], [5.742, 4.292, 16.912], [5.82, 3.825, 18.982], [1.273, 0.546, 16.617], [7.527, 5.384, 13.635], [10.079, 7.674, 14.202], [1.725, 6.875, 14.678], [9.514, 4.163, 16.573], [9.653, 8.448, 15.818], [7.611, 6.352, 20.208], [6.35, 4.333, 15.155], [8.033, 7.754, 16.361], [4.187, 7.598, 17.944], [0.728, 7.91, 16.68], [7.717, 3.883, 20.84]]}, "structure_after_r2SCAN": {"cell_angstrom": [10.5, 10.5, 30.0], "elements": "O Si Si O Si Si O O O O O O O O Si Si O Si O O Si O Si O O O O O O O O O Si Si Si Si O Si O O O O O O O O O Si Si Si O O Si O Si Si Si O O Si O Si O O O O O O O O Si O O O O Hf O Hf Hf O O Hf O O Hf O O O O O O O O O Hf O O O O Hf Hf O Hf Hf Hf O O Hf O Hf O O Hf Hf Hf O Hf O Hf Hf O Hf O O O O O O O O O O O O Hf O O Hf O O Hf Hf O O O Pb O O O Ta O Pb Pb O Pb Pb Ta O O O Pb O O", "tags": "0011110101001001111010101000011110000011100111111000010001011110000010012121122121112112222211121212122112222122222112121111111221211112222112121111111111111111111", "positions_angstrom": [[3.792, 8.636, 7.887], [7.759, 6.128, 6.154], [9.696, 1.274, 9.706], [5.572, 9.38, 12.485], [10.481, 8.777, 9.169], [2.134, 9.436, 11.237], [2.529, 9.743, 5.958], [4.129, 5.244, 10.092], [0.84, 8.974, 7.761], [9.626, 7.387, 9.204], [9.82, 1.981, 8.289], [0.315, 0.647, 6.269], [1.063, 8.613, 10.373], [5.934, 2.507, 5.863], [5.158, 8.145, 8.628], [5.935, 0.429, 12.014], [8.142, 3.476, 12.382], [3.19, 1.134, 9.302], [4.646, 1.4, 12.33], [5.305, 6.587, 8.246], [0.853, 1.332, 12.168], [7.894, 6.068, 7.765], [4.966, 5.156, 11.47], [7.062, 10.428, 5.817], [6.354, 3.0, 9.99], [6.581, 5.103, 5.705], [7.075, 1.338, 8.015], [5.059, 8.904, 5.58], [7.426, 7.683, 5.745], [5.124, 8.28, 10.208], [3.133, 8.406, 11.989], [6.217, 0.419, 10.424], [7.724, 3.66, 10.722], [0.003, 4.905, 6.292], [1.467, 10.311, 7.042], [2.9, 5.617, 6.087], [6.392, 8.9, 7.885], [5.436, 4.038, 6.171], [4.154, 3.991, 12.278], [4.959, 6.635, 12.265], [8.558, 2.119, 10.452], [0.161, 3.307, 6.139], [8.515, 2.015, 5.966], [6.561, 4.945, 11.352], [1.378, 10.298, 12.389], [0.569, 1.477, 10.58], [3.158, 2.428, 10.308], [8.426, 2.059, 13.19], [6.098, 1.565, 9.268], [7.073, 1.446, 6.397], [10.377, 5.223, 7.891], [4.625, 1.343, 8.595], [3.629, 8.592, 6.251], [8.676, 4.804, 9.917], [6.535, 8.962, 6.246], [9.963, 1.967, 6.669], [4.356, 5.309, 8.51], [2.097, 2.287, 12.646], [9.2, 5.596, 5.571], [3.538, 2.531, 11.894], [3.084, 10.355, 10.304], [4.72, 8.183, 11.758], [9.586, 10.13, 9.474], [1.372, 5.433, 5.619], [4.016, 4.548, 5.5], [2.956, 5.472, 7.712], [5.168, 4.098, 7.786], [2.117, 0.875, 8.116], [8.299, 2.303, 14.761], [3.246, 7.139, 5.679], [9.157, 5.873, 8.744], [7.264, 0.938, 12.799], [3.606, 7.472, 24.005], [7.15, 9.254, 20.287], [0.109, 10.286, 23.96], [5.296, 10.077, 19.702], [1.807, 8.665, 18.337], [0.108, 3.666, 22.47], [3.609, 8.918, 22.483], [0.341, 2.784, 16.73], [5.36, 5.081, 21.988], [1.892, 5.216, 19.853], [7.287, 0.495, 18.172], [5.536, 8.643, 18.256], [3.607, 3.665, 22.472], [8.857, 3.671, 18.328], [3.598, 0.33, 18.51], [5.36, 10.331, 21.998], [0.107, 5.032, 23.945], [7.106, 10.285, 23.959], [7.11, 5.033, 23.945], [1.858, 5.08, 21.989], [5.847, 5.889, 17.558], [8.949, 6.246, 18.101], [1.946, 10.105, 19.741], [7.105, 2.228, 24.001], [0.159, 6.386, 20.071], [7.105, 7.472, 24.004], [9.981, 1.555, 12.969], [5.357, 6.328, 23.575], [7.15, 7.455, 18.135], [3.606, 2.226, 24.003], [0.108, 8.92, 22.485], [0.096, 2.413, 18.824], [7.096, 2.443, 18.812], [1.858, 2.551, 22.188], [8.858, 7.805, 22.193], [7.108, 8.919, 22.484], [8.856, 10.332, 22.003], [5.328, 5.243, 19.894], [5.357, 7.805, 22.192], [1.857, 10.332, 22.001], [8.857, 6.326, 23.575], [8.856, 1.084, 23.584], [1.857, 6.327, 23.575], [0.042, 9.155, 20.21], [8.871, 5.157, 19.834], [0.108, 2.228, 24.0], [8.82, 10.202, 19.58], [5.357, 1.08, 23.582], [8.85, 8.734, 18.011], [0.114, 7.588, 18.443], [1.411, 5.97, 17.83], [8.883, 1.66, 19.775], [0.081, 3.871, 20.328], [0.039, 0.424, 18.214], [6.676, 2.876, 16.832], [8.857, 2.553, 22.189], [3.612, 10.284, 23.957], [8.969, 10.229, 15.476], [3.609, 5.031, 23.945], [3.64, 6.28, 19.453], [1.92, 3.674, 18.517], [5.425, 1.585, 19.691], [1.921, 4.4, 16.596], [8.858, 5.08, 21.988], [5.356, 2.552, 22.189], [7.106, 3.667, 22.47], [1.858, 7.806, 22.193], [3.586, 3.857, 20.404], [3.611, 2.345, 18.83], [1.858, 1.082, 23.583], [1.794, 1.598, 19.722], [0.108, 7.472, 24.004], [3.631, 9.168, 20.416], [6.814, 0.798, 15.878], [3.659, 2.954, 16.772], [0.715, 4.997, 15.123], [3.591, 5.373, 16.05], [5.185, 4.36, 16.549], [5.23, 3.756, 18.546], [0.594, 0.574, 16.072], [7.336, 5.745, 13.57], [9.366, 7.601, 13.978], [1.09, 6.932, 14.276], [8.962, 4.165, 16.085], [9.007, 8.379, 15.628], [7.053, 6.387, 19.882], [6.017, 4.597, 14.904], [7.37, 7.585, 16.034], [3.612, 7.616, 17.442], [0.22, 7.89, 16.273], [7.14, 3.883, 20.34]]}, "run_times": ["melt and quench of 2 cells with the learned potential PET-MAD, 64 runs (163 atoms): 2,686 to 6,185 s each on 4 vCPUs (AMD EPYC).", "r²SCAN relaxation, 128 runs (163 atoms): 104 to 767 s each on 16 vCPUs (AMD EPYC, Intel Xeon).", "HSE06 single point, 4 runs (163 atoms): 394 to 766 s each on 16 vCPUs (AMD EPYC, Intel Xeon)."]}